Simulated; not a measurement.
{"formula": "Ni3Se2", "space_group": "R32", "property": "shifts of the vibrations at Γ with pressure", "method": {"name": "harmonic modes at Γ, from force constants by perturbation theory in r²SCAN, in cells with 2% less and more volume, with the shape and atoms relaxed", "program": "The DFT code, with our own scripts for the modes and their slopes", "known_error": "In our only test on a metal, Sb, the slope was nearly twice the measured one, while in 14 insulators without moments, half of 62 measured slopes, all under 10 cm⁻¹ per GPa, were met within 0.4."}, "notes": ["A Grüneisen parameter is −d ln ν/d ln V, and a slope is that times the frequency over the bulk modulus, both at zero pressure and 0 K.", "In our tests, two codes' Grüneisen parameters differed by up to 0.15 for lines above 170 cm⁻¹, and mostly by up to 0.4 for those from 90 to 150, and none under 90 was compared. For a line near 90 cm⁻¹ that pressure softens fast, they were −5.9 and −4.4.", "In our tests on 20 non-magnetic metals in r²SCAN, 1.5 times the k-points along each axis changed the highest line's Grüneisen parameter by 3% or less in 18, and by 10 and 14% in the other two.", "The k-points can move a metal's low modes far: in our tests a denser mesh raised one by half in one metal, and made a large imaginary one real in another."], "caution": "Some of these results are doubtful; see the notes after them.", "structure": {"cell": {"a": 5.978, "c": 7.202}, "sites": [["Ni", "9d", 0.2473, 0, 0], ["Se", "6c", 0, 0, 0.2575]], "relaxed_in": "r²SCAN", "starting_structure": "a measured one from the Crystallography Open Database"}, "values": {"highest_mode_slope_cm-1_per_GPa": 4.4, "highest_mode_gruneisen_parameter": 1.88, "least_gruneisen_parameter_of_modes_from_50_cm-1": 1.08, "modes": [{"frequency_cm-1": 155, "symmetry": "A1", "allowed_in": "Raman", "gruneisen_parameter": 1.3, "slope_cm-1_per_GPa": 1.7, "kinetic_energy_and_motion": "Se 73%, Ni 27%"}, {"frequency_cm-1": 163, "symmetry": "E", "allowed_in": "Raman and infrared", "gruneisen_parameter": 1.1, "slope_cm-1_per_GPa": 1.6, "kinetic_energy_and_motion": "Se 69%, Ni 31%"}, {"frequency_cm-1": 187, "symmetry": "A2", "allowed_in": "infrared", "gruneisen_parameter": 1.51, "slope_cm-1_per_GPa": 2.4, "kinetic_energy_and_motion": "Ni 100%"}, {"frequency_cm-1": 194, "symmetry": "E", "allowed_in": "Raman and infrared", "gruneisen_parameter": 1.79, "slope_cm-1_per_GPa": 3.0, "kinetic_energy_and_motion": "Ni 94%"}, {"frequency_cm-1": 230, "symmetry": "A2", "allowed_in": "infrared", "gruneisen_parameter": 1.08, "slope_cm-1_per_GPa": 2.1, "kinetic_energy_and_motion": "Se 53%, Ni 47%; stretches Ni–Se"}, {"frequency_cm-1": 233, "symmetry": "E", "allowed_in": "Raman and infrared", "gruneisen_parameter": 1.98, "slope_cm-1_per_GPa": 4.0, "kinetic_energy_and_motion": "Ni 52%, Se 48%; stretches Ni–Se"}, {"frequency_cm-1": 272, "symmetry": "E", "allowed_in": "Raman and infrared", "gruneisen_parameter": 2.1, "slope_cm-1_per_GPa": 4.9, "kinetic_energy_and_motion": "Ni 70%, Se 30%; stretches Ni–Se"}, {"frequency_cm-1": 275, "symmetry": "A1", "allowed_in": "Raman", "gruneisen_parameter": 1.88, "slope_cm-1_per_GPa": 4.4, "kinetic_energy_and_motion": "Ni 73%, Se 27%; stretches Ni–Se"}], "bulk_modulus_GPa": 117, "percent_change_of_axes_for_1_percent_of_volume": {"a": 0.31, "c": 0.39}}, "ground_state": {"method": "r²SCAN", "program": "dft", "energy_above_hull_meV_per_atom": 0, "magnetic_order": "none"}, "notes_on_the_results": {"notes": ["If it's really a metal, free electrons largely hide the infrared lines.", "A separate calculation of its harmonic spectrum, by frozen waves, found no imaginary mode at its own wavevectors."]}, "run_times": {"this_property": ["r²SCAN relaxation in a fixed cell, 5 runs (5 atoms, 1,372 k-points): from 7 s (1 step) to 12 s (3 steps) on 16 vCPUs (AMD EPYC), summing to 48 s.", "r²SCAN DFPT Γ-point phonons with their ground state, 3 runs (5 atoms, 1,372 k-points): 5.6 to 6.4 min each on 16 vCPUs (AMD EPYC), summing to 18 min.", "Together these used 5.0 vCPU-hours."]}}